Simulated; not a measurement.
{"formula": "TlAg2(CO3)2", "space_group": "P-1", "property": "refractive index and optical absorption", "method": {"name": "r²SCAN by independent particles, moved to HSE06's gap, without excitons, local fields, phonons or spin–orbit coupling", "program": "dft", "known_error": "We have no test on magnets, and in our tests on 54 other crystals with direct gaps over 1.2 eV, it missed the refractive index measured below the gap by 3% on average."}, "notes": ["The onsets share the error of HSE06's gap. We have no test on such magnets, and in our tests on 44 magnetic insulators of 3d metals HSE06 missed the measured gap by 0.7 eV on average.", "The remaining notes are on the crystal's structure and ground state.", "r²SCAN can choose the wrong magnetic order, or give one to a crystal that really has none."], "caution": "Some of these results are doubtful; see the notes after them.", "values": {"refractive_index_at_long_wavelengths": 3.13, "electronic_permittivity": 9.79, "refractive_index_at_589_nm": 1.39, "refractive_index_at_589_nm_by_polarisation": {"at 12° from a": 0.99, "at 22° from c": 1.35, "at 58° from b": 1.89}, "birefringence_at_long_wavelengths": 2.269, "birefringence_at_589_nm": 0.902, "abbe_number": null, "onset_of_direct_absorption_at_1_per_μm_eV": 0.96, "onset_above_band_gap_eV": 0.06, "onset_of_direct_absorption_at_10_per_μm_eV": 0.96, "direct_absorption_at_589_nm_per_μm": 10, "efficiency_of_an_ideal_solar_cell_0.5_μm_thick_by_direct_absorption_percent": 28.4}, "structure": {"cell": {"a": 5.645, "b": 5.81, "c": 6.16, "alpha": 118.91, "beta": 101.68, "gamma": 100.48}, "sites": [["Tl", "1a", 0, 0, 0], ["Ag", "2i", 0.287, 0.6655, 0.411], ["C", "2i", 0.2624, 0.2795, 0.7012], ["O", "2i", 0.0618, 0.2988, 0.763], ["O", "2i", 0.3228, 0.3658, 0.5535], ["O", "2i", 0.4106, 0.1741, 0.7799]], "relaxed_in": "r²SCAN", "starting_structure": "a calculated one from the Alexandria database"}, "ground_state": {"method": "r²SCAN", "program": "dft", "energy_above_hull_meV_per_atom": 72, "magnetic_order": "antiferromagnetic", "kind_of_order_is_decided_in_this_method": false}, "notes_on_the_results": {"notes": ["Every transition is moved up by 0.59 eV, which makes the least direct gap 0.96 eV, as in HSE06. The band gap in HSE06 is 0.90 eV, and without phonons nothing is absorbed between the two.", "The transition across r²SCAN's least direct gap is weak: its Kane energy 2|p|²/m is 0.17 eV, as a mean over polarisations. No transition at that point up to 3.0 eV higher has a mean Kane energy of 1 eV. But absorption is strong just above that gap, so the transition across the least direct gap doesn't describe the edge.", "Some polarisation reaches 1 per μm at 0.96 eV, and at 1.14 eV all of them do, a spread of 0.19 eV. The first polarisation lies along a and the last at 61° from c, 88° apart.", "Up to 8 eV, the mean ε₂, smoothed by 0.1 eV, has peaks of 24 at 1.0 eV and 1.4 at 2.2 eV.", "Light of 589 nm lies above the direct gap, so the index there is the real part of a complex one, which we haven't tested and which can change fast with the wavelength. The mean index rises by 0.2433 from 656 to 486 nm, for an Abbe number of 1.6, which doesn't count, since the crystal absorbs at or near those wavelengths.", "Sunlight (AM1.5G) offers 52.1 mA/cm² above the band gap of 0.90 eV, of which a film 500 nm thick on a mirror, with no reflection at its front, absorbs 50.3 by direct transitions. With only the radiative loss of a perfect absorber with that gap, a film's efficiency would be 28.4%. That is as uncertain as the absorption near the edge.", "The shift exceeds the gap that it corrects, so the strength of the absorption near the edge is uncertain. Where that absorption is strong, the index is uncertain too, even at long wavelengths. In a magnet one shift for all transitions is crude, and those within an ion's own shell, which colour many such crystals, are missing. Local fields, which are strong in a molecule or a molecular ion, would lower the index most along its bonds, and can halve the birefringence, though they hardly changed a carbonate's. If p, d or f levels of Tl form a band edge, spin–orbit coupling mixes them, which can brighten a weak or forbidden transition, though not one that parity forbids, and can shrink the spread between polarisations.", "The remaining notes are on the crystal's structure and ground state.", "Started from a learned potential's guess instead, DFT relaxes the crystal into another form, with space group P-1 and 14.45 Å³ per atom, which is 31 meV per atom lower, and which the energy above the hull doesn't count.", "In r²SCAN, a gap as narrow as this crystal's is often half the real one, or less."]}, "run_times": {"this_property": ["HSE06 single point with band energies (22 atoms, 24 k-points, bands at 8 k-points, spin-polarised): 51 s on 16 vCPUs (Intel Xeon).", "PBEsol+U single point (22 atoms, 12 k-points, spin-polarised): 10 s on 4 vCPUs (Intel Xeon).", "HSE06 single point (22 atoms, 24 k-points, spin-polarised): 55 s on 16 vCPUs (Intel Xeon).", "r²SCAN single point with independent-particle optics (22 atoms, 288 k-points, 144-point k-mesh for the optics, 164 bands, k·p interpolation between the k-points, spin-polarised): 67 s on 16 vCPUs (AMD EPYC).", "r²SCAN single point with independent-particle optics (22 atoms, 288 k-points, 1 k-point for the optics, 26 empty bands, spin-polarised): 2.4 min on 16 vCPUs (Intel Xeon).", "Together these used 85 vCPU-minutes."]}}